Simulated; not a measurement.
{"formula": "KMnCrCl6", "space_group": "P-31c", "property": "magnetic ground state among collinear orders", "method": {"name": "r²SCAN+U+rVV10 (U = 1.7 eV on Mn and 1 eV on Cr)", "program": "dft", "known_error": "On oxides and halides with a U in our tests, it told rightly whether a magnet has a net moment or is an antiferromagnet in 158 of 184, missed measured ordered moments by 0.3 μB on average, and gave an order to 10 of 11 that really have none. Its competing phases and elements may have used any of our builds. Put on one zero, their energies agreed within 0.13 meV per atom in nine of ten, but about one magnetic run in fifty ended in another state."}, "notes": ["The moments are spins alone, and a site's is that within a sphere whose radius is about 0.4 of its atom's shortest bond.", "In our tests on five chlorides and bromides, the gap in r²SCAN with a U was up to 1.5 eV too narrow."], "caution": "Some of these results are doubtful; see the notes after them.", "values": {"magnetic_order": "ferromagnetic", "kind_of_order_is_decided_in_this_method": false, "net_moment_μB_per_formula_unit": 8.0, "magnetisation_T": 0.4, "site_moments_μB": {"Mn": 4.49, "Cr": 2.75}, "list_of_orders": [{"order": "parallel spins", "energy_meV_per_magnetic_atom": 0}, {"order": "spins opposed in none of the Cr–Mn pairs at 3.67 Å and half at 6.73 Å", "energy_meV_per_magnetic_atom": 0.0}, {"order": "spins opposed in none of the Cr–Mn pairs at 3.67 Å and all at 6.73 Å", "energy_meV_per_magnetic_atom": 0.1}, {"order": "spins opposed in 1/3 of the Cr–Mn pairs at 3.67 Å and all at 6.73 Å", "energy_meV_per_magnetic_atom": 1.1}, {"order": "spins opposed in all of the Cr–Mn pairs at 3.67 Å and none at 6.73 Å", "energy_meV_per_magnetic_atom": 3.3}, {"order": "Cr opposed to Mn (spins opposed in all of the Cr–Mn pairs at 3.67 Å and all at 6.73 Å)", "energy_meV_per_magnetic_atom": 3.3}]}, "structure": {"cell": {"a": 6.36, "c": 13.467}, "sites": [["K", "2b", 0, 0, 0], ["Mn", "2c", "1/3", "2/3", 0.25], ["Cr", "2d", "2/3", "1/3", 0.25], ["Cl", "12i", 0.0201, 0.377, 0.6479]], "relaxed_in": "r²SCAN+U+rVV10 (U = 1.7 eV on Mn and 1 eV on Cr)", "starting_structure": "a calculated one from the Alexandria database"}, "ground_state": {"method": "r²SCAN+U+rVV10", "program": "dft", "energy_above_hull_meV_per_atom": 18}, "notes_on_the_results": {"notes": ["By their coarse meshes of k-points, the list's energies can be several meV off.", "The magnetic order is undecided, since the lowest states are too close to rank with confidence. One of them has opposed spins and no net moment, and the values are for another.", "This is the lowest state found from 14 collinear starts. The list's distances and energies, per Mn or Cr atom, are from rougher runs with fewer k-points, on the structure relaxed from parallel spins. In the rougher runs, an opposed order at +2.2 meV per Mn or Cr atom has a gap in r²SCAN+U+rVV10 that is 0.07 eV wider than parallel spins'. The list leaves out further states, from +1.1 up."]}}